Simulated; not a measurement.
{"formula": "SbSe2", "space_group": "C2/m", "property": "surface energy and band edges", "of": {"face": "(1 1 1)", "termination": "Se, with Se at 0.19 Å and Sb at 0.56 Å beneath it as cut"}, "method": {"name": "r²SCAN+rVV10 on a slab, with HSE06 for the band edges that are marked so", "program": "dft", "known_error": "In our tests on ten faces, ionisation energies were on average 0.4 eV off in HSE06 and 0.8 in r²SCAN, and up to 1.1 and 1.7 too low (MgO), and seven faces' affinities 0.3 and 0.4 eV off on average, and up to 0.9 and 1.2; the surface energy is untested."}, "notes": ["Layers, chains or molecules can stay where the learned potential left them, with forces under the limit, so the outer atoms' moves are unsure.", "The cut breaks 7.6 Sb–Se (2.86 to 2.90 Å) bonds per nm², for the two new faces together.", "The slab is bare and stoichiometric. A learned potential (PET-OMat) chose its cut and starting positions, from which r²SCAN+rVV10 relaxed it, with its middle held. A reconstruction may have been missed.", "The values leave out spin–orbit coupling.", "The remaining notes are on the crystal's structure and ground state.", "Without spin–orbit coupling, a narrow gap in r²SCAN+rVV10 of a compound of Sb, Te, Hg or Tl can be too wide as well as too narrow."], "caution": "The crystal's structure or ground state is in some doubt; see the notes after the results.", "structure": {"cell": {"a": 11.287, "b": 4.031, "c": 7.951, "beta": 109.73}, "sites": [["Sb", "4i", 0.1056, 0, 0.3264], ["Se", "4i", 0.3463, 0, 0.3961], ["Se", "4i", 0.389, 0, 0.927]], "relaxed_in": "r²SCAN+rVV10", "starting_structure": "a calculated one from the Alexandria database", "slab": {"atoms": 42, "thickness_A": 22.5, "surface_cell": {"a": 5.99, "b": 8.91, "gamma": 82.4}}}, "values": {"surface_energy_J_per_m2": 0.34, "ionisation_energy_eV": 5.39, "electron_affinity_eV": 4.47, "ionisation_energy_hse06_eV": 5.56, "electron_affinity_hse06_eV": 4.35, "gap_at_face_eV": 0.91, "tensile_surface_stress_averaged_over_directions_N_per_m": -0.2, "outer_atoms_move_out_from_slab_middle_A": {"Se": 0.12}}, "ground_state": {"method": "r²SCAN+rVV10", "program": "dft", "energy_above_hull_meV_per_atom": 10, "magnetic_order": "none"}, "notes_on_the_results": {"notes": ["The remaining notes are on the crystal's structure and ground state.", "The crystal lies 10 meV per atom above another structure of this formula, one built by analogy with a form of BiSe₂, in space group C2/m too but with its atoms arranged differently."]}, "run_times": {"this_property": ["The learned potential PET-OMat, first guess at the structure, which DFT may not use (6 atoms): 12 s on 4 vCPUs (Intel Xeon).", "The learned potential PET-OMat, screening and relaxations of candidate slabs, 3 runs (at most 128 atoms): from 35 s (1 face) to 3.8 min (13 faces) on 16 vCPUs, summing to 5.7 min.", "r²SCAN+rVV10 relaxation in a fixed cell, 6 runs (cell with vacuum): from 16 s (18 atoms, 8 k-points, 7 steps) to 36 s (42 atoms, 6 k-points, 5 steps) on 16 vCPUs (AMD EPYC), summing to 2.7 min.", "r²SCAN+rVV10 single point, 8 runs (cell with vacuum): from 9 s (18 atoms, 15 k-points) to 30 s (42 atoms, 12 k-points) on 16 vCPUs (AMD EPYC), summing to 2.2 min.", "r²SCAN+rVV10 single point, 4 runs: from 8 s (6 atoms, 75 k-points) to 14 s (18 atoms, 6 k-points, cell with vacuum) on 4 vCPUs (AMD EPYC), summing to 39 s.", "r²SCAN+rVV10 single point with band energies, 3 runs (cell with vacuum): from 34 s (24 atoms, 15 k-points, bands at 35 k-points) to 71 s (42 atoms, 12 k-points, bands at 29 k-points) on 16 vCPUs (AMD EPYC), summing to 2.7 min.", "r²SCAN+rVV10 single point with band energies, 2 runs (6 atoms, bands at 1 k-point): 7 s (50 k-points) and 10 s (108 k-points) on 4 vCPUs (AMD EPYC).", "HSE06 single point with band energies (6 atoms, 108 k-points, bands at 7 k-points): 26 s on 16 vCPUs (AMD EPYC).", "HSE06 single point, 3 runs (6 k-points, cell with vacuum): from 4.3 min (18 atoms) to 28 min (30 atoms) on 16 vCPUs (AMD EPYC), summing to 53 min.", "Together these used 18 vCPU-hours.", "These runs were for 3 cuts of its faces together."]}}